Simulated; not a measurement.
{"formula": "SrP6N12H4", "space_group": "Fmm2", "property": "refractive index and optical absorption", "method": {"name": "r²SCAN by independent particles, moved to HSE06's gap, without excitons, local fields, phonons or spin–orbit coupling", "program": "dft", "known_error": "In our tests on 54 crystals with direct gaps over 1.2 eV, it missed the refractive index measured below the gap by 3% on average, while Abbe numbers were about a quarter too high, and absorption near the edge was often only half the measured."}, "notes": ["The onsets share the error of HSE06's gap. In our tests on 19 crystals other than halides to which it gave over 6 eV, HSE06 missed the measured gap, mostly an edge of absorption, by 0.65 eV on average, and was usually too narrow.", "Coordinates of k are in the reciprocal axes of the conventional cell.", "The remaining notes are on the crystal's structure and ground state.", "The gap in r²SCAN is typically 20 to 30% too narrow, by our tests."], "structure": {"cell": {"a": 8.703, "b": 22.943, "c": 4.944}, "sites": [["Sr", "4a", 0, 0, 0.0012], ["P", "8c", 0, 0.2144, 0.4414], ["P", "16e", 0.1633, 0.0978, 0.4899], ["N", "8c", 0, 0.0721, 0.5793], ["N", "8c", 0, 0.2284, 0.1224], ["N", "16e", 0.1481, 0.1714, 0.5166], ["N", "16e", 0.1993, 0.078, 0.1839], ["H", "16e", 0.2474, 0.1914, 0.0045]], "relaxed_in": "r²SCAN", "starting_structure": "a calculated one from the Open Quantum Materials Database"}, "values": {"refractive_index_at_long_wavelengths": 1.88, "electronic_permittivity": 3.53, "refractive_index_at_589_nm": 1.91, "refractive_index_at_589_nm_by_polarisation": {"along a": 1.91, "along b": 1.89, "along c": 1.92}, "birefringence_at_long_wavelengths": 0.018, "birefringence_at_589_nm": 0.021, "abbe_number": 50, "onset_of_direct_absorption_at_1_per_μm_eV": 6.23, "onset_above_band_gap_eV": 0.21, "onset_of_direct_absorption_at_10_per_μm_eV": 6.73, "direct_absorption_at_589_nm_per_μm": 0, "efficiency_of_an_ideal_solar_cell_0.5_μm_thick_by_direct_absorption_percent": 0.0}, "ground_state": {"method": "r²SCAN", "program": "dft", "energy_above_hull_meV_per_atom": 0, "magnetic_order": "none"}, "notes_on_the_results": {"notes": ["Every transition is moved up by 0.91 eV, which makes the least direct gap 6.23 eV, as in HSE06. The band gap in HSE06 is 6.02 eV, and without phonons nothing is absorbed between the two.", "The transition across r²SCAN's least direct gap, at a point near k = (0, 0.67, 0), is allowed: its Kane energy 2|p|²/m is 1.52 eV, as a mean over polarisations (0.00 along a, 0.20 along b and 4.3 along c).", "Some polarisation reaches 1 per μm at 6.23 eV, and at 6.51 eV all of them do, a spread of 0.28 eV. By axis, it is first reached at 6.51 eV along a, 6.34 eV along b and 6.23 eV along c.", "Up to 13 eV, the mean ε₂, smoothed by 0.1 eV, has a peak of 4.9 at 9.5 eV."]}, "run_times": {"this_property": ["HSE06 single point with band energies (23 atoms, 4×4×4 k-mesh, bands at 2 k-points): 30 s on 16 vCPUs (AMD EPYC).", "r²SCAN single point with independent-particle optics (23 atoms, 72 k-points, 116 bands, k·p interpolation between the k-points): 77 s on 4 vCPUs (Intel Xeon).", "r²SCAN single point with independent-particle optics (23 atoms, 72 k-points, 1 k-point for the optics, 44 empty bands): 37 s on 4 vCPUs (Intel Xeon).", "Together these used 16 vCPU-minutes."]}}